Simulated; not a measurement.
{"series": "β-Hydride elimination from X in ZrCp2X2, in the gas", "what_changes": "the ligand X", "about": "These values are gathered from the members' own records, and the series may have further members that aren't given here. A pair of members is compared in the methods that have both. The methods disagree on it if two put it in opposite orders, each by more than any stated margin, and it's otherwise too close to tell if one is within that margin. Signs are counted likewise. A percentage is null where the mean size is within the margin. Agreement between methods doesn't show that they're right.", "quantities": [{"quantity": "the reaction's enthalpy at 298 K, in kJ/mol", "methods_and_checks": ["Single points, in Gaussian bases, on PBE0-D3(BJ) structures, with shared vibrational and spin–orbit terms. CCSD(T) is in a triple-zeta basis, with MP2's correction to quadruple zeta. A member may never have been made. The check that follows covers only the members that are marked as within it. On 16 measured enthalpies of reductive elimination (of H2, CH4, SiH4 or a halogen, mostly from groups 13 and 14), ωB97M-V is off by a mean of 11 kJ/mol (3.7%), and passes the marks that were set beforehand."], "members": [{"member": "ZrCp2Et2 (X = Et)", "ωB97M-V": 99.4, "PBE0-D3(BJ)": 104.1, "r²SCAN-D4": 99.5, "ωB97M(2)": 97.1, "CCSD(T)": 93.7}, {"member": "ZrCp2(NMe2)2 (X = NMe2, dimethylamido)", "ωB97M-V": 150.1, "PBE0-D3(BJ)": 158.5, "r²SCAN-D4": 156.4, "ωB97M(2)": 152.6, "CCSD(T)": 149.2}, {"member": "ZrCp2(OiPr)2 (X = OiPr, isopropoxo)", "ωB97M-V": 177.0, "PBE0-D3(BJ)": 176.1, "r²SCAN-D4": 179.4, "ωB97M(2)": 179.1}], "agreement": {"margin": 4.0, "all methods": {"on_each_member's_sign": {"agree": 3, "disagree": 0}, "on_each_pair's_order": {"agree": 3, "disagree": 0}}, "PBE0-D3(BJ) against ωB97M-V": {"on_each_member's_sign": {"agree": 3, "disagree": 0}, "on_each_pair's_order": {"agree": 3, "disagree": 0}, "mean_difference": 4.07, "mean_absolute_difference_as_percent_of_the_mean_size": 3.3, "mean_absolute_difference_in_changes_between_members_as_percent_of_their_mean_size": 12.0}, "r²SCAN-D4 against ωB97M-V": {"on_each_member's_sign": {"agree": 3, "disagree": 0}, "on_each_pair's_order": {"agree": 3, "disagree": 0}, "mean_difference": 2.93, "mean_absolute_difference_as_percent_of_the_mean_size": 2.1, "mean_absolute_difference_in_changes_between_members_as_percent_of_their_mean_size": 8.0}, "ωB97M(2) against ωB97M-V": {"on_each_member's_sign": {"agree": 3, "disagree": 0}, "on_each_pair's_order": {"agree": 3, "disagree": 0}, "mean_difference": 0.767, "mean_absolute_difference_as_percent_of_the_mean_size": 1.6, "mean_absolute_difference_in_changes_between_members_as_percent_of_their_mean_size": 6.2}, "CCSD(T) against ωB97M-V": {"on_each_member's_sign": {"agree": 2, "disagree": 0}, "on_each_pair's_order": {"agree": 1, "disagree": 0}, "mean_difference": -3.3, "mean_absolute_difference_as_percent_of_the_mean_size": 2.6, "mean_absolute_difference_in_changes_between_members_as_percent_of_their_mean_size": 9.5}}}, {"quantity": "the saddle point's enthalpy over the separate reactants at 298 K, in kJ/mol", "methods_and_checks": ["Single points, in Gaussian bases, on PBE0-D3(BJ) structures, with shared vibrational and spin–orbit terms. CCSD(T) is in a triple-zeta basis, with MP2's correction to quadruple zeta. A member may never have been made. The check that follows covers only the members that are marked as within it. A check on 9 measured activation energies (of β-hydride elimination from alkyls of B, Al and Ga, and of the decay of SiH4, Si2H6 and GeH4) missed its marks, as only 5 gave a saddle in PBE0. With ωB97M-V added for such saddles, 9 of the same cases give one, and ωB97M-V is off by a mean of 10 kJ/mol (6.3%), and most on Si2H6, whose saddle lies under its products. Its changes between like molecules are 83% off, and too few are clear for a verdict."], "members": [{"member": "ZrCp2(NMe2)2 (X = NMe2, dimethylamido)", "ωB97M-V": 198.8, "PBE0-D3(BJ)": 196.6, "r²SCAN-D4": 195.1, "ωB97M(2)": 201.9, "CCSD(T)": 199.0}, {"member": "ZrCp2(OiPr)2 (X = OiPr, isopropoxo)", "ωB97M-V": 199.5, "PBE0-D3(BJ)": 196.6, "r²SCAN-D4": 192.7, "ωB97M(2)": 201.7}], "agreement": {"margin": 4.0, "all methods": {"on_each_member's_sign": {"agree": 2, "disagree": 0}, "on_each_pair's_order": {"agree": 0, "disagree": 0, "too_close_to_tell": 1}}, "PBE0-D3(BJ) against ωB97M-V": {"on_each_member's_sign": {"agree": 2, "disagree": 0}, "on_each_pair's_order": {"agree": 0, "disagree": 0, "too_close_to_tell": 1}, "mean_difference": -2.55, "mean_absolute_difference_as_percent_of_the_mean_size": 1.3, "mean_absolute_difference_in_changes_between_members_as_percent_of_their_mean_size": null}, "r²SCAN-D4 against ωB97M-V": {"on_each_member's_sign": {"agree": 2, "disagree": 0}, "on_each_pair's_order": {"agree": 0, "disagree": 0, "too_close_to_tell": 1}, "mean_difference": -5.25, "mean_absolute_difference_as_percent_of_the_mean_size": 2.6, "mean_absolute_difference_in_changes_between_members_as_percent_of_their_mean_size": null}, "ωB97M(2) against ωB97M-V": {"on_each_member's_sign": {"agree": 2, "disagree": 0}, "on_each_pair's_order": {"agree": 0, "disagree": 0, "too_close_to_tell": 1}, "mean_difference": 2.65, "mean_absolute_difference_as_percent_of_the_mean_size": 1.3, "mean_absolute_difference_in_changes_between_members_as_percent_of_their_mean_size": null}}}]}